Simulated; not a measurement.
{"formula": "CaRuIr2Ga4", "space_group": "R-3m", "property": "Mössbauer parameters", "of": {"nucleus": "193Ir"}, "method": {"name": "r²SCAN", "program": "dft", "known_error": "These runs use's own PAW data, which differ from the ground state's."}, "notes": ["Spin–orbit coupling is left out, which can move the gradients at and beside Ir. In our tests it moved some heavy elements' by next to nothing, and Bi's in Bi₂Se₃ by over half."], "structure": {"cell": {"a": 4.19, "c": 26.409}, "sites": [["Ca", "3a", 0, 0, 0], ["Ru", "3b", 0, 0, 0.5], ["Ir", "6c", 0, 0, 0.2372], ["Ga", "6c", 0, 0, 0.1333], ["Ga", "6c", 0, 0, 0.404]], "relaxed_in": "r²SCAN", "starting_structure": "a calculated one from the Alexandria database"}, "values": {"sites": {"Ir": {"isomer_shift_mm_per_s": -0.32, "quadrupole_splitting_mm_per_s": -0.26, "Vzz_1e21_V_per_m2": -1.69, "asymmetry": 0, "Vzz_axis": "along c (towards a neighbouring Ga)"}}}, "ground_state": {"method": "r²SCAN", "program": "dft", "energy_above_hull_meV_per_atom": 49, "magnetic_order": "none"}, "notes_on_the_results": {"notes": ["The parameters are for atoms at rest. Velocities are for the γ ray of 73 keV. The splitting has the sign of eQVzz, for the ground level's tabulated quadrupole moment Q of +751 mb (Stone, IAEA, INDC(NDS)-0833, 2021).", "By Löwdin's projections in the DFT code, Ir's d orbitals hold 8.12 electrons, and dxy + dx²−y² − (dxz + dyz)/2 − dz² is −0.02, with z along the axis of Vzz. These counts move charge from anions to cations, so they compare only between sites with like neighbours, and to about 0.03 electron. A positive imbalance makes Vzz more positive, but uneven p orbitals, which aren't counted, often outweigh it.", "The isomer shift is against Ir metal, from the density at the nucleus by a straight line that is fitted to the measured shifts of 7 sites. So few sites make the known error itself unsure, and five of them are complex ions, which we calculated in salts of our own choice."]}, "run_times": {"this_property": ["r²SCAN single point with electric field gradients (8 atoms, 3,200 k-points): 85 s on 4 vCPUs (Intel Xeon).", "r²SCAN single point with electric field gradients on a coarser k-mesh as a check (8 atoms, 1,350 k-points): 42 s on 4 vCPUs (Intel Xeon).", "r²SCAN single point (8 atoms, 722 k-points): 23 s on 4 vCPUs (AMD EPYC).", "Together these used 10 vCPU-minutes."]}}